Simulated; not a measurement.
{"formula": "Sc2S3", "space_group": "C2/m", "property": "shifts of the vibrations at Γ with pressure", "method": {"name": "harmonic modes at Γ, from force constants by perturbation theory in r²SCAN, in cells with 2% less and more volume, with the shape and atoms relaxed", "program": "The DFT code, with our own scripts for the modes and their slopes", "known_error": "In our tests on 14 insulators without moments, half of 62 measured slopes, all under 10 cm⁻¹ per GPa, were met within 0.4, and nine in ten within 1.1."}, "notes": ["A Grüneisen parameter is −d ln ν/d ln V, and a slope is that times the frequency over the bulk modulus, both at zero pressure and 0 K.", "In our tests, two codes' Grüneisen parameters differed by up to 0.15 for lines above 170 cm⁻¹, and mostly by up to 0.4 for those from 90 to 150, and none under 90 was compared. For a line near 90 cm⁻¹ that pressure softens fast, they were −5.9 and −4.4.", "Polar modes are taken at their transverse frequencies.", "The cell's angles change too, so the axes' changes needn't add up to the volume's.", "The remaining notes are on the crystal's structure and ground state.", "The gap in r²SCAN is typically 20 to 30% too narrow, by our tests."], "values": {"highest_mode_slope_cm-1_per_GPa": 3.8, "highest_mode_gruneisen_parameter": 0.65, "least_gruneisen_parameter_of_modes_from_50_cm-1": 0.54, "modes": [{"frequency_cm-1": 128, "symmetry": "Bu", "allowed_in": "infrared", "gruneisen_parameter": 2.0, "slope_cm-1_per_GPa": 4.2, "kinetic_energy_and_motion": "Sc 78%, S 22%"}, {"frequency_cm-1": 142, "symmetry": "Bg", "allowed_in": "Raman", "gruneisen_parameter": 0.9, "slope_cm-1_per_GPa": 2.0, "kinetic_energy_and_motion": "Sc 74%, S 26%"}, {"frequency_cm-1": 157, "symmetry": "Bu", "allowed_in": "infrared", "gruneisen_parameter": 1.5, "slope_cm-1_per_GPa": 3.8, "kinetic_energy_and_motion": "Sc 85%"}, {"frequency_cm-1": 158, "symmetry": "Au", "allowed_in": "infrared", "gruneisen_parameter": 1.1, "slope_cm-1_per_GPa": 2.9, "kinetic_energy_and_motion": "Sc 81%, S 19%"}, {"frequency_cm-1": 188, "symmetry": "Bg", "allowed_in": "Raman", "gruneisen_parameter": 0.54, "slope_cm-1_per_GPa": 1.6, "kinetic_energy_and_motion": "S 62%, Sc 38%"}, {"frequency_cm-1": 189, "symmetry": "Bu", "allowed_in": "infrared", "gruneisen_parameter": 2.32, "slope_cm-1_per_GPa": 7.2, "kinetic_energy_and_motion": "Sc 69%, S 31%"}, {"frequency_cm-1": 196, "symmetry": "Bu", "allowed_in": "infrared", "gruneisen_parameter": 1.95, "slope_cm-1_per_GPa": 6.3, "kinetic_energy_and_motion": "Sc 61%, S 39%"}, {"frequency_cm-1": 198, "symmetry": "Ag", "allowed_in": "Raman", "gruneisen_parameter": 0.71, "slope_cm-1_per_GPa": 2.3, "kinetic_energy_and_motion": "S 54%, Sc 46%"}, {"frequency_cm-1": 206, "symmetry": "Au", "allowed_in": "infrared", "gruneisen_parameter": 1.38, "slope_cm-1_per_GPa": 4.6, "kinetic_energy_and_motion": "Sc 63%, S 37%"}, {"frequency_cm-1": 226, "symmetry": "Bg", "allowed_in": "Raman", "gruneisen_parameter": 0.64, "slope_cm-1_per_GPa": 2.4, "kinetic_energy_and_motion": "S 100%"}, {"frequency_cm-1": 232, "symmetry": "Au", "allowed_in": "infrared", "gruneisen_parameter": 1.13, "slope_cm-1_per_GPa": 4.3, "kinetic_energy_and_motion": "S 95%"}, {"frequency_cm-1": 238, "symmetry": "Bg", "allowed_in": "Raman", "gruneisen_parameter": 0.99, "slope_cm-1_per_GPa": 3.9, "kinetic_energy_and_motion": "S 80%, Sc 20%"}, {"frequency_cm-1": 240, "symmetry": "Ag", "allowed_in": "Raman", "gruneisen_parameter": 1.02, "slope_cm-1_per_GPa": 4.0, "kinetic_energy_and_motion": "S 95%"}, {"frequency_cm-1": 242, "symmetry": "Au", "allowed_in": "infrared", "gruneisen_parameter": 1.19, "slope_cm-1_per_GPa": 4.7, "kinetic_energy_and_motion": "S 67%, Sc 33%; stretches Sc–S"}, {"frequency_cm-1": 242, "symmetry": "Bu", "allowed_in": "infrared", "gruneisen_parameter": 1.63, "slope_cm-1_per_GPa": 6.5, "kinetic_energy_and_motion": "S 74%, Sc 26%; stretches Sc–S"}, {"frequency_cm-1": 257, "symmetry": "Ag", "allowed_in": "Raman", "gruneisen_parameter": 1.07, "slope_cm-1_per_GPa": 4.5, "kinetic_energy_and_motion": "S 79%, Sc 21%"}, {"frequency_cm-1": 262, "symmetry": "Bg", "allowed_in": "Raman", "gruneisen_parameter": 2.04, "slope_cm-1_per_GPa": 8.7, "kinetic_energy_and_motion": "S 92%; stretches Sc–S"}, {"frequency_cm-1": 263, "symmetry": "Bu", "allowed_in": "infrared", "gruneisen_parameter": 1.07, "slope_cm-1_per_GPa": 4.6, "kinetic_energy_and_motion": "S 67%, Sc 33%; stretches Sc–S"}, {"frequency_cm-1": 281, "symmetry": "Bu", "allowed_in": "infrared", "gruneisen_parameter": 1.73, "slope_cm-1_per_GPa": 8.0, "kinetic_energy_and_motion": "S 90%; stretches Sc–S"}, {"frequency_cm-1": 291, "symmetry": "Ag", "allowed_in": "Raman", "gruneisen_parameter": 1.02, "slope_cm-1_per_GPa": 4.8, "kinetic_energy_and_motion": "S 83%, Sc 17%; stretches Sc–S"}, {"frequency_cm-1": 295, "symmetry": "Au", "allowed_in": "infrared", "gruneisen_parameter": 1.21, "slope_cm-1_per_GPa": 5.8, "kinetic_energy_and_motion": "S 89%; stretches Sc–S"}, {"frequency_cm-1": 300, "symmetry": "Bu", "allowed_in": "infrared", "gruneisen_parameter": 1.12, "slope_cm-1_per_GPa": 5.5, "kinetic_energy_and_motion": "Sc 66%, S 34%; stretches Sc–S"}, {"frequency_cm-1": 302, "symmetry": "Ag", "allowed_in": "Raman", "gruneisen_parameter": 0.79, "slope_cm-1_per_GPa": 3.9, "kinetic_energy_and_motion": "S 89%"}, {"frequency_cm-1": 308, "symmetry": "Bg", "allowed_in": "Raman", "gruneisen_parameter": 0.88, "slope_cm-1_per_GPa": 4.4, "kinetic_energy_and_motion": "Sc 60%, S 40%; stretches Sc–S"}, {"frequency_cm-1": 319, "symmetry": "Au", "allowed_in": "infrared", "gruneisen_parameter": 0.84, "slope_cm-1_per_GPa": 4.4, "kinetic_energy_and_motion": "Sc 60%, S 40%; stretches Sc–S"}, {"frequency_cm-1": 337, "symmetry": "Ag", "allowed_in": "Raman", "gruneisen_parameter": 1.27, "slope_cm-1_per_GPa": 7.0, "kinetic_energy_and_motion": "S 100%; stretches Sc–S"}, {"frequency_cm-1": 356, "symmetry": "Bu", "allowed_in": "infrared", "gruneisen_parameter": 0.65, "slope_cm-1_per_GPa": 3.8, "kinetic_energy_and_motion": "Sc 75%, S 25%; stretches Sc–S"}], "bulk_modulus_GPa": 61, "percent_change_of_axes_for_1_percent_of_volume": {"a": 0.32, "b": 0.3, "c": 0.38}}, "structure": {"cell": {"a": 6.404, "b": 11.076, "c": 6.37, "beta": 109.55}, "sites": [["Sc", "2a", 0, 0, 0], ["Sc", "2d", 0, 0.5, 0.5], ["Sc", "4g", 0, 0.3328, 0], ["S", "4i", 0.2622, 0, 0.7556], ["S", "8j", 0.2487, 0.338, 0.7595]], "relaxed_in": "r²SCAN", "starting_structure": "a calculated one from the Materials Project"}, "ground_state": {"method": "r²SCAN", "program": "dft", "energy_above_hull_meV_per_atom": 0, "magnetic_order": "none"}, "notes_on_the_results": {"notes": ["A separate calculation of its harmonic spectrum, by frozen waves, found no imaginary mode at its own wavevectors."]}, "run_times": {"this_property": ["r²SCAN relaxation in a fixed cell, 7 runs (10 atoms, 192 k-points): from 7 s (2 steps) to 13 s (3 steps) on 16 vCPUs, summing to 74 s.", "r²SCAN DFPT Γ-point phonons with their ground state, 3 runs (10 atoms, 80 k-points): 19 to 23 s each on 16 vCPUs, summing to 64 s.", "Together these used 37 vCPU-minutes."]}}